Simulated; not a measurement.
{"formula": "Gd4B4O11F2", "space_group": "C2/c", "property": "band gap", "method": {"name": "HSE06, without phonons or spin–orbit coupling", "program": "dft", "known_error": "In our tests on 19 crystals other than halides to which it gave over 6 eV, HSE06 missed the measured gap, mostly an edge of absorption, by 0.65 eV on average, and was usually too narrow."}, "notes": ["HSE06's band edges were sought on its k-mesh, at points where the ground state's bands lie at or near their edges, and where its own levels pointed to a narrower gap. So a place that symmetry doesn't fix is usually taken from those bands, and is only rough.", "HSE06 with spin–orbit coupling isn't set up here for magnets.", "Coordinates of k are in the reciprocal axes of the conventional cell.", "The remaining notes are on the crystal's structure and ground state.", "r²SCAN can choose the wrong magnetic order, or give one to a crystal that really has none."], "caution": "The crystal's structure or ground state is in some doubt; see the notes after the results.", "structure": {"cell": {"a": 13.598, "b": 4.638, "c": 13.734, "beta": 91.19}, "sites": [["Gd", "8f", 0.0591, 0.0208, 0.3705], ["Gd", "8f", 0.2202, 0.0181, 0.13], ["B", "8f", 0.0931, 0.4767, 0.214], ["B", "8f", 0.0955, 0.454, 0.5247], ["O", "4e", 0, 0.3467, 0.25], ["O", "8f", 0.0796, 0.1648, 0.535], ["O", "8f", 0.0877, 0.3686, 0.1057], ["O", "8f", 0.0989, 0.2206, 0.7246], ["O", "8f", 0.1144, 0.4402, 0.9343], ["O", "8f", 0.1742, 0.3153, 0.257], ["F", "8f", 0.2305, 0.0247, 0.4232]], "relaxed_in": "r²SCAN", "starting_structure": "a calculated one from the Materials Project"}, "values": {"band_gap_eV": 7.09, "gap_type": "indirect", "valence_top_at": "near k = (1, 0.07, 0)", "conduction_bottom_at": "near k = (0.33, 0.2, −0.33)", "least_direct_gap_eV": 7.22, "least_direct_gap_at": "Γ", "band_gap_with_spin_orbit_eV": null}, "ground_state": {"method": "r²SCAN", "program": "dft", "energy_above_hull_meV_per_atom": 16, "band_gap_eV": 4.64, "magnetic_order": "antiferromagnetic", "kind_of_order_is_decided_in_this_method": false}, "notes_on_the_results": {"notes": ["The remaining notes are on the crystal's structure and ground state.", "The magnetic order is undecided, since the lowest states are too close to rank with confidence.", "The gap depends on the order: in r²SCAN and on the same k-points, another state, with a net moment of 7.0 μB per formula unit, has a gap that is 0.06 eV narrower."]}, "run_times": {"this_property": ["HSE06 single point with band energies (42 atoms, 15 k-points, bands at 8 k-points, spin-polarised): 2.6 min on 16 vCPUs (AMD EPYC)."]}}